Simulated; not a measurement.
{"formula": "C5H4INO", "space_group": "Pna2_1", "property": "band gap", "method": {"name": "HSE06, without phonons or spin–orbit coupling, but for the values that name the coupling", "program": "dft", "known_error": "In our tests on crystals of molecules or rare-gas atoms, HSE06's gap was 2 to 4.6 eV narrower than our G₀W₀'s and 3.8 narrower than one measured band gap, though 0.3 above one edge of absorption."}, "notes": ["HSE06's band edges were sought on its k-mesh, at points where the ground state's bands lie at or near their edges, and where its own levels pointed to a narrower gap. So a place that symmetry doesn't fix is usually taken from those bands, and is only rough.", "The change that spin–orbit coupling makes to the gap is from HSE06 made self-consistent with it.", "Coordinates of k are in the reciprocal axes of the conventional cell."], "structure": {"cell": {"a": 11.414, "b": 12.785, "c": 4.217}, "sites": [["C", "4a", 0.0586, 0.1102, 0], ["C", "4a", 0.1097, 0.2589, 0.2716], ["C", "4a", 0.1747, 0.09, 0.9254], ["C", "4a", 0.2298, 0.2462, 0.2097], ["C", "4a", 0.2393, 0.6584, 0.5304], ["H", "4a", -0.0126, 0.0602, 0.9218], ["H", "4a", 0.1102, 0.8012, 0.7585], ["H", "4a", 0.1479, 0.6453, 0.4731], ["H", "4a", 0.1981, 0.0212, 0.789], ["O", "4a", 0.195, 0.8161, 0.8213], ["N", "4a", 0.0279, 0.1941, 0.1717], ["I", "4a", 0.0561, 0.3923, 0.5265]], "relaxed_in": "r²SCAN+rVV10", "starting_structure": "a measured one from the Crystallography Open Database"}, "values": {"band_gap_eV": 4.29, "gap_type": "indirect", "valence_top_at": "zone-boundary point k = (0, 0.5, 0.5)", "conduction_bottom_at": "near k = (0.5, 0.5, 0.37)", "least_direct_gap_eV": 4.32, "least_direct_gap_at": "near k = (0.38, 0.47, 0.43)", "band_gap_with_spin_orbit_eV": 4.26, "gap_type_with_spin_orbit": "indirect, but nearly direct", "least_direct_gap_with_spin_orbit_eV": 4.29}, "ground_state": {"method": "r²SCAN+rVV10", "program": "dft", "energy_above_hull_meV_per_atom": 312, "band_gap_eV": 3.5, "band_gap_with_spin_orbit_eV": 3.47, "magnetic_order": "none"}, "run_times": {"this_property": ["HSE06 single point with band energies (48 atoms, 12 k-points, bands at 6 k-points): 34 s on 32 vCPUs (Intel Xeon).", "HSE06 single point with band energies (48 atoms, 6 k-points, bands at 3 k-points): 51 s on 16 vCPUs (Intel Xeon).", "HSE06+SOC single point with band energies (48 atoms, 6 k-points, bands at 3 k-points): 5.8 min on 32 vCPUs (Intel Xeon).", "Together these used 3.6 vCPU-hours."]}}